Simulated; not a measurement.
{"formula": "Na3MnGa3O8", "space_group": "R-3m", "property": "relaxed structure and formation energy", "method": {"name": "r²SCAN+U (U = 1.7 eV on Mn)", "program": "dft", "known_error": "On oxides and halides with a U in our tests, it missed measured formation enthalpies by 0.03 eV per atom and volumes by 1% on average. Its competing phases and elements may have used any of our builds. Put on one zero, their energies agreed within 0.13 meV per atom in nine of ten, but about one magnetic run in fifty ended in another state."}, "notes": ["A learned potential took the relaxation's first steps, and DFT finished it. No distortion of lower symmetry was looked for, except any that an order of spins or orbitals brings, so the crystal may be unstable against one.", "The hull is built from a list of measured and predicted phases of these elements, in the same method. Most of those were relaxed by a learned potential and then loosely by DFT, which in a few left the potential's cell as it was.", "The energies of the metals with a U, and of O₂, F₂ and Cl₂, each have a shift that is fitted to measured formation enthalpies.", "A label such as O1 counts that element's sites, in the structure's order.", "The formation energy is relative to bcc Na, Mn's fitted energy, α-Ga and O₂'s fitted energy.", "Our list of phases has no other structure of this formula, so none was compared.", "Its gap is called direct or indirect in the zone of the magnetic cell, which is twice as large as the crystal's primitive cell and folds its bands.", "In our tests on oxides, the gap in r²SCAN with a U missed measured ones by 0.5 eV on average, and was about as often too wide as too narrow.", "r²SCAN+U can choose the wrong magnetic order, or give one to a crystal that really has none."], "values": {"formation_energy_eV_per_atom": -2.092, "energy_above_hull_meV_per_atom": 0, "band_gap_eV": 2.96, "gap_is_direct": false, "least_direct_gap_eV": 3.06, "density_g_per_cm3": 4.74, "volume_Å3_per_atom": 10.76, "magnetic_order": "antiferromagnetic", "kind_of_order_is_decided_in_this_method": true, "net_moment_μB_per_formula_unit": 0.0, "dimensions_of_bonding": 3, "is_polar": false, "nearest_neighbours_Å": {"Mn–O": 1.92, "Ga–O": 1.99, "Na–O": 2.36}, "neighbours": {"Na": "6 O (4 at 2.36 and 2 at 2.37 Å) [NaO₆ octahedron, angles 73 to 107°]", "Mn": "6 O at 1.92 Å [MnO₆ octahedron, angles 86 to 94°]", "Ga": "6 O (2 at 1.99 and 4 at 2.01 Å) [GaO₆ octahedron, angles 81 to 99°]", "O1": "3 Ga at 1.99 Å and 3 Na at 2.37 Å", "O2": "1 Mn at 1.92 Å, 2 Ga at 2.01 Å and 2 Na at 2.36 Å"}, "shortest_distances_of_other_pairs_Å": {"Na–Na": 2.94, "Mn–Ga": 2.94, "Ga–Ga": 2.94, "Na–Mn": 3.19, "Na–Ga": 3.19}, "lowest_mixture_of_other_formulas": [{"formula": "NaGaO2", "space_group": "Pna2_1", "share_of_atoms": 0.622, "formation_energy_eV_per_atom": -2.134, "structure_is_from": "the Materials Project"}, {"formula": "Na2Mn3O7", "space_group": "P-1", "share_of_atoms": 0.267, "formation_energy_eV_per_atom": -1.953, "structure_is_from": "the Materials Project"}, {"formula": "Ga2O3", "space_group": "C2/m", "share_of_atoms": 0.111, "formation_energy_eV_per_atom": -2.176, "structure_is_from": "the Materials Project"}], "energy_above_that_mixture_meV_per_atom": -1}, "structure": {"cell": {"a": 5.876, "c": 16.187}, "sites": [["Na", "9d", 0.5, 0, 0.5], ["Mn", "3a", 0, 0, 0], ["Ga", "9e", 0.5, 0, 0], ["O", "6c", 0, 0, 0.2691], ["O", "18h", 0.1601, 0.8399, 0.0632]], "relaxed_in": "r²SCAN+U (U = 1.7 eV on Mn)", "before_relaxation": {"source": "a calculated one from the Alexandria database", "space_group": "R-3m", "cell": {"a": 5.966, "c": 16.485}, "sites": [["Na", "9d", 0.5, 0, 0.5], ["Mn", "3a", 0, 0, 0], ["Ga", "9e", 0.5, 0, 0], ["O", "6c", 0, 0, 0.2689], ["O", "18h", 0.1604, 0.8396, 0.0632]]}}, "notes_on_the_results": {"notes": ["Through its 6 O, Na shares edges with 4 Na, 2 Mn and 4 Ga, and corners with 6 Ga. Through its 6 O, Mn shares edges with 6 Na and 6 Ga. Through its 6 O, Ga shares edges with 4 Na, 2 Mn and 4 Ga, and corners with 6 Na.", "The relaxed crystal is itself among the listed phases, one from Alexandria.", "Occupations of the d shells' natural orbitals, out of 1 for each spin, with U = 1.7 eV on Mn: Mn, majority 1.00 × 3, 0.51 × 2 and minority 0.33 × 2, 0.11, 0.10 × 2."]}, "run_times": {"relaxation_and_ground_state": ["The learned potential PET-OMat, first guess at the structure, which DFT may not use (15 atoms): 9 s on 4 vCPUs (AMD EPYC).", "r²SCAN+U single point, 3 runs (spin-polarised): from 14 s (15 atoms, 4×4×4 k-mesh, light settings) to 22 s (30 atoms, 32 k-points, light settings) on 4 vCPUs (Intel Xeon), summing to 54 s.", "r²SCAN+U single point, 4 runs (spin-polarised): from 10 s (15 atoms, 320 k-points) to 62 s (30 atoms, 160 k-points) on 16 vCPUs (Intel Xeon), summing to 1.7 min.", "r²SCAN+U relaxation (15 atoms, 4×4×4 k-mesh, spin-polarised, 6 steps): 18 s on 16 vCPUs (Intel Xeon).", "r²SCAN+U single point (15 atoms, 4×4×4 k-mesh, light settings): 14 s on 4 vCPUs (Intel Xeon).", "r²SCAN+U single point with band energies, 3 runs (30 atoms, 160 k-points, spin-polarised): from 60 s (bands at 75 k-points) to 88 s (bands at 20 k-points) on 16 vCPUs (Intel Xeon), summing to 3.7 min.", "Together these used 97 vCPU-minutes."]}}